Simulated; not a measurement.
{"formula": "CoPdP", "space_group": "P4/nmm", "property": "band gap", "method": {"name": "HSE06, without phonons or spin–orbit coupling", "program": "dft", "known_error": "In our tests HSE06 closed several narrow gaps, of up to 0.3 eV, and an optical one of 0.75 eV. A zero can also be false where the real crystal has a lower symmetry."}, "values": {"band_gap_eV": 0.0}, "structure": {"origin_choice": 2, "cell": {"a": 3.584, "c": 5.801}, "sites": [["Co", "2a", 0.75, 0.25, 0], ["Pd", "2c", 0.25, 0.25, 0.3809], ["P", "2c", 0.25, 0.25, 0.7806]], "relaxed_in": "r²SCAN", "starting_structure": "a calculated one from the Materials Project"}, "ground_state": {"method": "r²SCAN", "program": "dft", "energy_above_hull_meV_per_atom": 0, "band_gap_eV": 0.0, "magnetic_order": "none"}, "run_times": {"this_property": ["HSE06 single point with band energies (6 atoms, 216 k-points, bands at 7 k-points): 79 s on 16 vCPUs (AMD EPYC)."]}}